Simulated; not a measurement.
{"step": "Cu(hfac)(vtms)* → Cu(vtms)* + hfac*", "abbreviations": {"vtms": "vinyltrimethylsilane, SiC5H12", "hfac": "hexafluoroacetylacetonate, C5HO2F6"}, "face": "η₂-CuAl(001)", "about": "Part of a network of reactions for the thermal atomic layer deposition of CuAl on itself. The slab was cut from the crystal at rev-vdW-DF2's lattice (a = 12.064, b = 4.085, c = 6.914 Å), and is 11.3 Å thick, with its lowest 70% of atoms held and Al and Cu outermost. That cell is monoclinic, with β = 124.9°. In rev-vdW-DF2 it had the lowest surface energy of 43 endings of 6 low-index faces that aren't polar, each in its smallest cell, at chemical potentials midway between those of the film's equilibria with its two neighbouring solids. In rev-vdW-DF2's tests of this slab with Cl, CO and an adatom, a finer k-mesh than the energies' moved an energy of adsorption by up to 0.02 eV (1.6%), a wider cell (where the site was the same) by 0.01 eV (1.1%), and more held layers by 0.05 eV (3.6%), where the percentages are of those energies' mean size. The film is taken to be this form of the crystal, though it may grow in another, or be amorphous.", "method": "Plane-wave PAW DFT in our DFT code. rev-vdW-DF2 made the structures and vibrations, from starts that learned potentials proposed, and r²SCAN+rVV10, optB88-vdW and RPBE are single points on those structures. optB88-vdW is close kin to rev-vdW-DF2, so their agreement shows little, and RPBE has no dispersion, so it binds large fragments too weakly. A star marks what is adsorbed. Each fragment is alone in its cell on a clean face, where a film that grows is crowded and rough. Energies are electronic, with no zero-point energy unless they say so. The slab is Al72Cu66, with its lowest 96 atoms held, in a cell of 1.48 nm² by 30 Å, with a dipole correction. Its k-mesh is 2×2 shifted for structures and 3×3 shifted for energies, which are extrapolated from a Gaussian smearing of 0.2 eV. Each energy had a search for lower electronic states. rev-vdW-DF2's also tested for a magnet, and the other methods have spin only where it found one. Wavenumbers are with the slab held still, so by the reduced mass the stretch of a bond to one of its atoms is too low, by up to about half where that atom is much the lighter. Reactants and products are each at their lowest found, and apart, from runs that aren't among those timed here. For a metal complex that any cycle doses, a whole silane, H2, O2, O3 and N2O, that is only among the forms in which it lands from the gas. Free molecules and solids were relaxed in rev-vdW-DF2 too, in cells and meshes of their own, and each method has one cutoff for them and the slab. Atoms count as bonded within 1.22 times the sum of their covalent radii plus 0.1 Å, and hollows of different stacking aren't told apart.", "search": "The learned potential PET-MAD began 32 scans, and refined the lowest, which it also tried at 24 other places. Another learned potential climbed from 32 copies of the lowest tops. DFT tried 2 of the lowest paths, and a lower one may exist. Moves between sites and conformers are taken to be faster than the step. One calculator jumped between all these structures, which is the likely cause of any warning on its trajectory's energy.", "known_errors": ["Against 15 barriers of small molecules on Ru, Rh, Ir and NiAl, derived from measurements (three are those of functionals that match molecular beams, one of them RPBE), the mean absolute error was 0.41 eV (46% of the mean size) in rev-vdW-DF2, 0.50 (55%) in r²SCAN+rVV10, 0.35 (39%) in optB88-vdW and 0.16 (18%) in RPBE. On average rev-vdW-DF2 put the 7 from the gas 0.56 eV (77%) too low, the 5 splittings on the surface 0.29 eV (31%) too low and the 3 recombinations 0.28 eV (22%) too high. In rev-vdW-DF2, 29 differences between them of over 0.2 eV (0.87 on average) were 58% off, and 86% had the right sign. So rev-vdW-DF2 missed our pass mark (0.2 eV and 25%, with differences under 50% off and 85% right in sign). RPBE met it. Trends between faces are barely tested. No measured case had a halogen, a precursor or a large ligand, or was on Mo or a silicide.", "In all 26 whole reactions that were checked against tabulated enthalpies (of metal halides, carbonyls and RuO₄), all four methods put the way from the gaseous precursor to the film too far uphill, by a mean 1.6 to 1.9 eV a molecule (47% to 57% of the mean size). Their spread doesn't show this error, and how it's shared among the steps is unknown.", "A random 162 steps were searched again on PET-MAD alone, about three times as hard and from another seed. In rev-vdW-DF2 its top was over 0.1 eV lower (about 14% of a typical barrier) in 24, and that much higher in 11. Only 10 of the lower ones were converged saddles that lead to the products, and those were at most 0.5 eV lower.", "As a test of the program alone, VASP made r²SCAN+rVV10 single points on the same structures for 1099 steps of smaller fragments without spin. Its barriers differed from our DFT code's by a mean 0.004 eV (0.6% of their mean size), and by at most 0.03."], "outcome": "The top is a saddle that was converged on DFT's forces, with a negative curvature along its mode. DFT relaxations from its two sides gave the structures before and after it. Those could stop at 0.05 eV/Å, so either may be a shelf and no true minimum.", "top_above_the_reactants_eV": {"rev-vdW-DF2": 0.3, "r²SCAN+rVV10": 0.47, "optB88-vdW": 0.26, "RPBE": 0.04, "range": "0.43 eV, 161% of their mean size (0.21 eV without RPBE)"}, "top_above_the_free_molecule_eV": {"rev-vdW-DF2": -3.38, "r²SCAN+rVV10": -3.51, "optB88-vdW": -3.81, "RPBE": -1.22, "range": "2.59 eV, 87% of their mean size (0.43 eV without RPBE)", "signs": "agree"}, "reaction_energy_eV": {"rev-vdW-DF2": -0.39, "r²SCAN+rVV10": -0.29, "optB88-vdW": -0.34, "RPBE": -0.62, "range": "0.33 eV, 80% of their mean size (0.10 eV without RPBE)", "signs": "agree"}, "rates": {"about": "By transition-state theory, at kT/h over the highest in free energy of the top and the two sides, with no tunnelling, diffusion or count of equivalent paths. Where two fragments meet, a constant is per site, and is to be multiplied by both coverages. The adsorbate's atoms vibrate harmonically on a rigid slab, with imaginary modes and those under 50 cm⁻¹ raised to that, which understates the entropy of what is loosely bound.", "°C": [200, 300, 400], "forward": {"rev-vdW-DF2_zero_point_change_to_the_top_eV": -0.01, "rev-vdW-DF2_prefactor_over_the_top_at_300_°C_per_s": "3.1e+12", "log10_rate_constant_per_s": {"rev-vdW-DF2": [9.3, 9.9, 10.3], "r²SCAN+rVV10": [7.6, 8.4, 9.1], "optB88-vdW": [9.8, 10.3, 10.6], "RPBE": [12.2, 12.2, 12.3], "range": [4.6, 3.8, 3.2], "range_without_RPBE": [2.2, 1.9, 1.5]}}, "backward": {"rev-vdW-DF2_zero_point_change_to_the_top_eV": 0.04, "rev-vdW-DF2_prefactor_over_the_top_at_300_°C_per_s": "9.1e+12", "log10_rate_constant_per_s": {"rev-vdW-DF2": [5.1, 6.5, 7.5], "r²SCAN+rVV10": [4.4, 5.9, 7.0], "optB88-vdW": [6.2, 7.4, 8.2], "RPBE": [5.6, 6.9, 7.8], "range": [1.8, 1.5, 1.2], "range_without_RPBE": [1.8, 1.5, 1.2]}}, "from_the_gas": {"about": "Of an ideal gas that is trapped at every collision, and then either leaves or takes this step, on 15 sites a nm².", "collisions_per_site_and_s_at_10_Pa": [4200.0, 3800.0, 3500.0], "log10_chance_per_collision": {"rev-vdW-DF2": [0.0, 0.0, 0.0], "r²SCAN+rVV10": [0.0, 0.0, 0.0], "optB88-vdW": [0.0, 0.0, 0.0], "RPBE": [0.0, 0.0, 0.0], "range": [0.0, 0.0, 0.0], "range_without_RPBE": [0.0, 0.0, 0.0]}}}, "in_rev-vdW-DF2": {"apart": {"Cu(hfac)(vtms)*": "Cu to 3 Al and 2 Cu; O to 1 Al (×2); C to 1 Al", "Cu(vtms)*": "Cu to 3 Al and 2 Cu; C to 1 Al (×2)", "hfac*": "O to 1 Al (×2); C to 1 Al"}, "along_the_path": {"before": {"eV_against_the_top_on_the_structures_mesh": -0.3, "parting_Cu1–O20_Å": 2.14, "bonded": "Cu to 3 Al and 2 Cu; O to 1 Al (×2); C to 1 Al"}, "top": {"eV_against_the_top_on_the_structures_mesh": 0.0, "parting_Cu1–O20_Å": 3.2, "bonded": "Cu to 1 Al and 1 Cu; O to 1 Al (×2); C to 1 Al"}, "after": {"eV_against_the_top_on_the_structures_mesh": -0.32, "parting_Cu1–O20_Å": 4.46, "bonded": "Cu to 2 Al and 2 Cu; O to 1 Al (×2); C to 1 Al"}}, "at_the_top": {"bonds_to_the_slab_Å": {"Cu1–Cu(s)": [2.34], "Cu1–Al(s)": [2.53], "O20–Al(s)": [1.79], "C24–Al(s)": [2.15], "O25–Al(s)": [1.76]}, "own_bonds_Å": {"Cu1–C2": 2.1, "Cu1–C5": 2.09, "C2–C5": 1.38, "C5–Si7": 1.9, "Si7–C8": 1.88, "Si7–C12": 1.88, "Si7–C16": 1.88, "O20–C21": 1.35, "C21–C22": 1.36, "C22–C24": 1.49, "C24–O25": 1.4, "C24–C26": 1.52, "C26–F27": 1.36, "C26–F28": 1.38, "C26–F29": 1.36, "C21–C30": 1.52, "C30–F31": 1.37, "C30–F32": 1.35, "C30–F33": 1.37}, "bader_charge_e": -2.34, "bader_charges_e": {"Cu1": 0.09, "C2": -0.11, "C5": -0.72, "Si7": 2.79, "C8": -0.73, "C12": -0.7, "C16": -0.73, "O20": -1.34, "C21": 0.58, "C22": -0.04, "C24": 0.09, "O25": -1.31, "C26": 1.65, "F27": -0.65, "F28": -0.67, "F29": -0.62, "C30": 1.68, "F31": -0.63, "F32": -0.64, "F33": -0.65}, "work_function_eV": {"clean": 4.1, "with_it": 4.32}, "d_band_centre_of_the_bonded_atoms_when_clean_eV": -3.42, "largest_move_of_a_slab_atom_Å": 0.44, "wavenumbers_cm-1": "32i 31 35 39 41 47 60 61 64 66 77 90 96 97 120 141 145 153 158 161 170 176 203 209 213 230 231 262 298 300 304 338 341 361 367 379 467 480 502 511 548 550 581 603 613 642 657 672 682 684 688 719 748 752 781 834 835 841 842 874 944 952 965 1006 1008 1014 1042 1060 1099 1139 1164 1229 1236 1236 1238 1246 1333 1353 1391 1396 1398 1407 1411 1416 1502 1602 2912 2917 2942 2973 2981 2985 3010 3015 3018 3019 3024 3097 3116", "structure_Å": "Cu1 0.00 0.00 1.94; C2 0.31 0.73 3.89; H3 -0.44 1.52 3.98; H4 1.34 1.06 3.90; C5 -0.02 -0.61 3.94; H6 -1.08 -0.86 4.08; Si7 1.22 -2.02 4.27; C8 0.39 -3.65 3.84; H9 0.12 -3.69 2.77; H10 1.06 -4.50 4.04; H11 -0.53 -3.80 4.42; C12 1.62 -1.94 6.10; H13 0.71 -2.02 6.72; H14 2.29 -2.76 6.39; H15 2.11 -0.98 6.35; C16 2.79 -1.79 3.26; H17 3.18 -0.76 3.30; H18 3.58 -2.47 3.64; H19 2.61 -2.05 2.21; O20 2.68 1.75 1.96; C21 2.98 2.83 2.70; C22 2.32 4.02 2.77; H23 2.76 4.77 3.43; C24 1.06 4.41 2.08; O25 0.22 3.32 1.79; C26 0.29 5.37 2.98; F27 1.03 6.46 3.31; F28 -0.86 5.85 2.40; F29 -0.12 4.81 4.15; C30 4.16 2.59 3.62; F31 3.89 1.57 4.49; F32 4.51 3.67 4.36; F33 5.28 2.20 2.93; Al(s) 0.86 -1.22 -0.10; Cu(s) -1.15 0.30 -0.07; Al(s) 3.10 1.69 0.22; Al(s) 1.72 5.41 0.30; Al(s) -0.31 2.72 0.22"}}, "notes": ["Whatever has over nine atoms other than H is in a wider cell than the rest. Each energy is taken against its own cell's clean slab."], "doubts": ["Some of these results are doubtful; see the notes after them."], "notes_on_the_results": {"doubts": ["On PET-MAD the molecule broke as it landed in 35 of 112 tries, so it probably also has a faster way to split than this one."]}, "run_times": ["a search for a fragment's poses with the learned potential PET-MAD (171 atoms): 3,169 s on 16 vCPUs (AMD EPYC).", "a search for a step's saddles with the learned potential PET-MAD (171 atoms): 1,831 s on 16 vCPUs (AMD EPYC).", "rev-vdW-DF2 search for a saddle and its ends in our DFT code, with the learned potential PET-MAD choosing the steps, 2 runs (171 atoms): 1,160 to 1,711 s each on 16 vCPUs (AMD EPYC, Intel Xeon).", "rev-vdW-DF2 relaxation of a slab in our DFT code (138 atoms): 83 s on 16 vCPUs (AMD EPYC).", "rev-vdW-DF2 single point on a slab in our DFT code, with a search for lower electronic states, 2 runs (138 atoms): 58 to 892 s each on 16 vCPUs (AMD EPYC, Intel Xeon).", "r²SCAN+rVV10 single point on a slab in our DFT code, with a search for lower electronic states, 2 runs (138 to 171 atoms): 311 to 411 s each on 16 vCPUs (AMD EPYC).", "optB88-vdW single point on a slab in our DFT code, with a search for lower electronic states, 2 runs (138 to 171 atoms): 238 to 259 s each on 16 vCPUs (Intel Xeon).", "RPBE single point on a slab in our DFT code, with a search for lower electronic states, 2 runs (138 to 171 atoms): 119 to 166 s each on 16 vCPUs (Intel Xeon).", "searches for saddles and their ends with a learned potential, and not DFT (171 atoms): 18 s on one shared H100.", "a run of our DFT code that needed more memory (171 atoms): 806 s on 16 vCPUs (AMD EPYC).", "rev-vdW-DF2 single point on a slab in our DFT code, with a search for lower electronic states (171 atoms): 1,925 s on 32 vCPUs (Intel Xeon).", "rev-vdW-DF2 force constants of an adsorbate by finite differences in our DFT code, 6 runs (171 atoms): 1,119 to 2,537 s each on 16 vCPUs (AMD EPYC, Intel Xeon)."]}